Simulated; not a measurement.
{"formula": "V12IrSi3", "space_group": "Pmmm", "property": "plasma frequency and Fermi velocity", "method": {"name": "r²SCAN", "program": "The DFT code and BoltzTraP2 26.3.1", "known_error": "In our tests on 28 metals, its plasma frequencies missed the measured ones by 13% in the median and were mostly too high, most of all in the magnets Fe and FeSn, at 1.7 and 2.6 times the measured."}, "notes": ["BoltzTraP2 interpolated the bands from 1160 irreducible k-points. The sums over the Fermi surface are at 300 K, without spin–orbit coupling. The plasma frequency is Drude's, unscreened. All electrons are taken to have one mean free path λ, which isn't calculated. Correlations that make electrons heavier are left out."], "structure": {"cell": {"a": 4.695, "b": 4.696, "c": 9.399}, "sites": [["V", "2m", 0, 0.2489, 0], ["V", "2n", 0, 0.2467, 0.5], ["V", "2s", 0.5, 0, 0.1211], ["V", "2s", 0.5, 0, 0.3703], ["V", "4x", 0.2488, 0.5, 0.2524], ["Ir", "1f", 0.5, 0.5, 0], ["Si", "1h", 0.5, 0.5, 0.5], ["Si", "2q", 0, 0, 0.2521]], "relaxed_in": "r²SCAN", "starting_structure": "a calculated one from the Alexandria database"}, "values": {"plasma_frequency_eV": 2.3, "rms_fermi_velocity_1e5_m_per_s": 1.65, "resistivity_times_mean_free_path_1e-16_ohm_m2": 17.2, "lowest_plasma_frequency_eV": 2.27, "highest_plasma_frequency_eV": 2.34, "resistivity_times_mean_free_path_along_best_axis_1e-16_ohm_m2": 15.8, "resistivity_times_mean_free_path_along_worst_axis_1e-16_ohm_m2": 18.5}, "ground_state": {"method": "r²SCAN", "program": "dft", "energy_above_hull_meV_per_atom": 3, "magnetic_order": "none"}, "notes_on_the_results": {"notes": ["The plasma frequency is 2.34 eV along c, 2.28 along b and 2.27 along a, with a root mean square of 2.30. On their own k-mesh, these sums have 0.96 states per eV and atom at the Fermi level.", "The resistivity times λ is 15.8 × 10⁻¹⁶ Ω m² along b, 17.6 along c and 18.5 along a, with a harmonic mean of 17.2."]}, "run_times": {"this_property": ["r²SCAN single point with band energies, 8 runs (16 atoms, 216 k-points): from 13 s (bands at 80 k-points) to 38 s (bands at 580 k-points) on 16 vCPUs (AMD EPYC), summing to 3.7 min.", "BoltzTraP2, band interpolation and Boltzmann transport, 4 runs (16 atoms, 14 bands): from 3 s (80 irreducible k-points) to 8 s (1,160 irreducible k-points) on 4 vCPUs (Intel Xeon), summing to 19 s.", "Together these used 60 vCPU-minutes."]}}